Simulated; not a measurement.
{"formula": "FeSi", "space_group": "C2/m", "property": "plasma frequency and Fermi velocity", "method": {"name": "r²SCAN", "program": "The DFT code and BoltzTraP2 26.3.1", "known_error": "In our tests on 28 metals, its plasma frequencies missed the measured ones by 13% in the median and were mostly too high, most of all in the magnets Fe and FeSn, at 1.7 and 2.6 times the measured."}, "notes": ["BoltzTraP2 interpolated the bands from 614 irreducible k-points. The sums over the Fermi surface are at 300 K, without spin–orbit coupling. The plasma frequency is Drude's, unscreened. All electrons are taken to have one mean free path λ, which isn't calculated. Correlations that make electrons heavier are left out.", "These are the figures of the magnetic order that is given, and can change much with that order.", "The remaining notes are on the crystal's structure and ground state.", "r²SCAN puts the magnetic metals Cr, Fe and Co too low in energy beside many of their compounds, so one that has been made can seem unstable, most of all where that element is among its competing phases.", "r²SCAN can give a metal moments that are too large, or that the real one lacks, and can choose the wrong order."], "values": {"plasma_frequency_eV": 2.13, "rms_fermi_velocity_1e5_m_per_s": 2.42, "resistivity_times_mean_free_path_1e-16_ohm_m2": 29.1, "lowest_plasma_frequency_eV": 1.15, "highest_plasma_frequency_eV": 2.99, "resistivity_times_mean_free_path_along_best_axis_1e-16_ohm_m2": 16.6, "resistivity_times_mean_free_path_along_worst_axis_1e-16_ohm_m2": 103}, "structure": {"cell": {"a": 8.219, "b": 2.847, "c": 3.935, "beta": 106.38}, "sites": [["Fe", "4i", 0.1205, 0, 0.3192], ["Si", "4i", 0.38, 0, 0.1722]], "relaxed_in": "r²SCAN", "starting_structure": "a calculated one from the Alexandria database"}, "ground_state": {"method": "r²SCAN", "program": "dft", "energy_above_hull_meV_per_atom": 89, "magnetic_order": "antiferromagnetic"}, "notes_on_the_results": {"notes": ["The plasma frequency is 2.99 eV along a, 1.83 along b and 1.15 normal to the ab plane, with a root mean square of 2.13. On their own k-mesh, these sums have 0.33 states per eV and atom at the Fermi level.", "The resistivity times λ is 16.6 × 10⁻¹⁶ Ω m² along a, 30.2 along b and 103 normal to the ab plane, with a harmonic mean of 29.1.", "The remaining notes are on the crystal's structure and ground state.", "The crystal lies 89 meV per atom above another structure of this formula, one from the Materials Project in space group P2_13."]}, "run_times": {"this_property": ["r²SCAN single point with band energies, 3 runs (8 atoms, 1,200 k-points, spin-polarised): from 16 s (bands at 262 k-points) to 19 s (bands at 320 k-points) on 16 vCPUs (AMD EPYC), summing to 51 s.", "BoltzTraP2, band interpolation and Boltzmann transport, 2 runs (8 atoms, 10 bands): 5 s (262 irreducible k-points) and 5 s (614 irreducible k-points) on 4 vCPUs (Intel Xeon).", "Together these used 14 vCPU-minutes."]}}